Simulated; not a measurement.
{"title": "H* + H* → H₂(g), at neighbouring atoms of two dimers in one row (Si–H and Si–H) on Si(001)-2×1", "sort": "recombinative desorption", "process": "epitaxy on Si from the vapour, or its doping, pretreatment or contamination", "equation": "H* + H* → H₂(g)", "surface": "Si(001)-2×1: rows of dimers, eight to a cell. It is clean but for the reacting site. The site is neighbouring atoms of two dimers in one row (Si and Si), which each bear H. In the equation, * marks a group on the surface.", "series": [{"series": "recombinative desorption, as the site changes (reaction: H* + H* → H₂(g); crystal: Si; face: (001)-2×1; cover of the other sites: none)", "what_changes": "the site", "here": "at neighbouring atoms of two dimers in one row (Si–H and Si–H)"}, {"series": "recombinative desorption, as the reaction changes (crystal: Si; face: (001)-2×1; cover of the other sites: none; site: neighbouring atoms of two dimers in one row)", "what_changes": "the reaction", "here": "H* + H* → H₂(g), at neighbouring atoms of two dimers in one row (Si–H and Si–H)"}, {"series": "recombinative desorption, as the crystal changes (reaction: H* + H* → H₂(g); face: (001)-2×1; cover of the other sites: none; site: neighbouring atoms of two dimers in one row)", "what_changes": "the crystal", "here": "Si, at neighbouring atoms of two dimers in one row (Si–H and Si–H)"}, {"series": "recombinative desorption, as the crystal changes (reaction: H* + H* → H₂(g); face: (001)-2×1; cover of the other sites: none; strain: that of growth on Si; at neighbouring atoms of two dimers in one row (Si–H and Si–H))", "what_changes": "the crystal", "here": "Si"}, {"series": "recombinative desorption, as the face changes (reaction: H* + H* → H₂(g); crystal: Si; cover of the other sites: none; at neighbouring atoms of two dimers in one row (Si–H and Si–H))", "what_changes": "the face", "here": "(001)-2×1"}, {"series": "recombinative desorption, as the cover of the other sites changes (reaction: H* + H* → H₂(g); crystal: Si; face: (001)-2×1; at neighbouring atoms of two dimers in one row (Si–H and Si–H))", "what_changes": "the cover of the other sites", "here": "none"}, {"series": "recombinative desorption, as the site's atoms change (reaction: H* + H* → H₂(g); crystal: Si; face: (001)-2×1; cover of the other sites: none; site: neighbouring atoms of two dimers in one row)", "what_changes": "the site's atoms", "here": "at neighbouring atoms of two dimers in one row (Si–H and Si–H)"}, {"series": "recombinative desorption, as the strain changes (reaction: H* + H* → H₂(g); crystal: Si; face: (001)-2×1; cover of the other sites: none; at neighbouring atoms of two dimers in one row (Si–H and Si–H))", "what_changes": "the strain", "here": "none"}, {"series": "recombinative desorption, as the top layers change (reaction: H* + H* → H₂(g); crystal: Si; face: (001)-2×1; cover of the other sites: none; site: neighbouring atoms of two dimers in one row)", "what_changes": "the top layers", "here": "the crystal's own, at neighbouring atoms of two dimers in one row (Si–H and Si–H)"}, {"series": "recombinative desorption, as a guest atom changes (reaction: H* + H* → H₂(g); crystal: Si; face: (001)-2×1; cover of the other sites: none; at neighbouring atoms of two dimers in one row (Si–H and Si–H))", "what_changes": "a guest atom", "here": "none"}], "method": {"slab": "The slab has 7 atomic layers, and was built at the bulk's r²SCAN+rVV10 lattice constants. Its lowest two layers are held, as is the underside's ending of H. The top's reconstruction and cover were chosen, and weren't tested against others. For this record DFT relaxed all but the 64 held atoms of the slab's 146 (Si₁₁₂H₃₄), in a periodic cell of 15.37 by 15.37 Å at 90° (2.36 nm²) that is 22.5 Å high.", "dft": "Plane-wave PAW DFT in our DFT code, with a cutoff of 510 eV (around which the plane waves fade out), the single k-point (0.25, 0.25), Gaussian smearing of 0.02 eV and a dipole correction. Each gas is one molecule in a box, at the same cutoff. Structures were converged on r²SCAN+rVV10's own forces, to 0.03 eV/Å unless a doubt says otherwise, by our optimiser, in which a learned potential only chooses the next point. Each energy is then a single point with a search for lower electronic states, magnetic ones included. The values in HSE06-D3(BJ), rev-vdW-DF2 and RPBE are such single points on r²SCAN+rVV10's structures, and not those methods' own minima or saddles. RPBE has no dispersion term, so can put a state that dispersion binds, as it does a large adsorbed molecule, far too high.", "search": "Paths were searched with the potential PET-MAD (PET-MAD-S 1.6, learned from r²SCAN without spin), with D3(BJ) added. From 1 choice of reacting atoms it relaxed 96 poses with the bonds half made, tried to climb from 2 of them to saddles, and drove the bonds from 10 other starts, and found 12 paths, repeats included. One of the lowest paths was then tried in DFT. Each saddle has a negative curvature in DFT, and was followed down on both sides. A lower path, or another reaction altogether, may exist.", "zero_point_terms": "They are harmonic, from the vibrations of 9 atoms at and around the reacting bonds, with all the others held. Each is for r²SCAN+rVV10's own states, and needn't suit a method whose value is between others."}, "known_errors": ["This sort of step missed our check against measurements. Against 6 measured barriers to the desorption of H₂ from Si, Ge and diamond, and of HCl and HBr from Ge, with zero-point terms added and the lowest of our mechanisms for each, r²SCAN+rVV10 was off by 0.33 eV on average (15% of their mean size), and too high in 4. On the same structures the error was 0.34 eV (15%) in HSE06-D3(BJ), 0.43 eV (19%) in rev-vdW-DF2, 0.49 eV (21%) in RPBE. Of 8 differences over 0.3 eV between those cases, r²SCAN+rVV10 had the right sign in 8, and was off by 0.63 eV (39%) on average. Most of the references rest on desorption peaks with an assumed prefactor, and are uncertain by about 15%. The largest misses, on diamond, are each for one mechanism. ", "In 94 random steps of this kind, a second search with two to four times the tries found a path more than 0.1 eV lower, or one with no barrier, in 6, where barriers averaged 1.0 eV. Six slower ones hadn't ended, and neither search can find a mechanism that wasn't among its routes.", "On our structures, mostly of non-metals, VASP's single points repeated 133 of r²SCAN+rVV10's barriers to 0.008 eV on average (1% of their mean size), and 159 reaction energies to 0.012 eV (1%). A finer k-mesh moved such values by under 0.01 eV on average (under 1%), and by 0.17 eV at most.", "Energies are electronic ones, extrapolated to no smearing, with no zero-point, thermal or entropy terms and no spin–orbit coupling. They hold for this slab and coverage, and the slab's size wasn't varied for this case."], "doubts": ["Some of these results are doubtful; see the notes after them."], "reacting_bonds": {"site_and_mechanism": "the two groups join and leave", "bonds_to_form": ["H145–H146"], "bonds_to_break": ["Si11–H145", "Si15–H146"]}, "outcome": "One saddle was found on the path.", "values": [{"quantity": "barrier", "definition": "The energy of the saddle less that of the surface before the step.", "eV": {"r²SCAN+rVV10": 2.26, "HSE06-D3(BJ)": 2.23, "rev-vdW-DF2": 2.01, "RPBE": 2.06}, "agreement": "The slab's 3 methods with dispersion span 0.25 eV, or 11% of r²SCAN+rVV10's value.", "zero_point_term_to_add_eV": {"r²SCAN+rVV10": -0.1}}, {"quantity": "reverse barrier", "definition": "The energy of the saddle less that of the path's end.", "eV": {"r²SCAN+rVV10": 0.13, "HSE06-D3(BJ)": 0.13, "rev-vdW-DF2": 0.06, "RPBE": 0.15}, "agreement": "The slab's 3 methods with dispersion span 0.07 eV, or 54% of r²SCAN+rVV10's value.", "zero_point_term_to_add_eV": {"r²SCAN+rVV10": 0.05}}, {"quantity": "reaction energy", "definition": "The energy of the products apart less that of the surface before the step. It's negative where the step releases energy. The surface after is the lowest of 3 relaxed forms.", "eV": {"r²SCAN+rVV10": 1.97, "HSE06-D3(BJ)": 1.86, "rev-vdW-DF2": 1.51, "RPBE": 1.38}, "agreement": "The slab's 3 methods with dispersion agree on the sign, and span 0.46 eV, or 23% of r²SCAN+rVV10's value. RPBE, without dispersion, has the same sign as r²SCAN+rVV10.", "zero_point_term_to_add_eV": {"r²SCAN+rVV10": -0.16}}, {"quantity": "reaction energy before anything leaves", "definition": "The energy of the path's end less that of the surface before the step.", "eV": {"r²SCAN+rVV10": 2.13, "HSE06-D3(BJ)": 2.1}, "zero_point_term_to_add_eV": {"r²SCAN+rVV10": -0.14}}, {"quantity": "desorption energy of what leaves", "definition": "The energy of the products apart less that of the path's end. It includes the surface's relaxation afterwards, and no barrier to it was searched for.", "eV": {"r²SCAN+rVV10": -0.16, "HSE06-D3(BJ)": -0.23}, "zero_point_term_to_add_eV": {"r²SCAN+rVV10": -0.02}}], "rate_constants": {"about": "log₁₀ of rates in s⁻¹ over one saddle at one site, by harmonic transition-state theory. Each takes its method's energies, and r²SCAN+rVV10's quantum vibrations of the atoms that the zero-point terms cover, with those under 50 cm⁻¹ raised to that. The spread is that of the methods with dispersion. It isn't the whole error, since tunnelling, other paths, anharmonic motion and the other atoms' entropy are left out. None is given where a barrier is too low for the theory, or from a molecule that the method binds by under 3kT. They haven't been checked against measurements, and aren't rates of growth or etching.", "tables": [{"of": "From the surface before the step over the saddle.", "rates": [{"celsius": 400, "log10_per_second": {"r²SCAN+rVV10": -2.6, "HSE06-D3(BJ)": -2.3, "rev-vdW-DF2": -0.7, "RPBE": -1.1}, "spread_in_decades": 1.9}, {"celsius": 600, "log10_per_second": {"r²SCAN+rVV10": 1.3, "HSE06-D3(BJ)": 1.4, "rev-vdW-DF2": 2.7, "RPBE": 2.4}, "spread_in_decades": 1.4}, {"celsius": 800, "log10_per_second": {"r²SCAN+rVV10": 3.7, "HSE06-D3(BJ)": 3.8, "rev-vdW-DF2": 4.8, "RPBE": 4.6}, "spread_in_decades": 1.1}, {"celsius": 1000, "log10_per_second": {"r²SCAN+rVV10": 5.3, "HSE06-D3(BJ)": 5.4, "rev-vdW-DF2": 6.3, "RPBE": 6.1}, "spread_in_decades": 1.0}]}]}, "notes": ["The path was built on another form of the surface, to which the potential relaxed it. In DFT that lies 0.18 eV below the prepared one, whose place it takes as the reference.", "HSE06-D3(BJ)'s values are less sure, since the program warned of the surface before the step, the saddle, the path's end and the surface after the step (dispersion reference change)."], "states": {"about": "All of these are r²SCAN+rVV10's, unless a key names another method. An atom's number is its place in the cell, and a bonded neighbour is any atom within about 1.3 times the sum of the covalent radii, which at a saddle can be a mere contact. Energies count from the surface before the step, with any arriving gas far away. An imaginary wavenumber is from DFT's curvature along a direction that the optimiser's model gave, so its size is a lower limit. Stiff vibrations are the harmonic ones above 1300 cm⁻¹, of the atoms around the reacting bonds alone. Bader's charges are left out where their basins were doubtful, and on a slab with covalent bonds between like atoms, where their signs can mislead. Löwdin's are on another scale, and are too positive by the electrons that their orbitals miss, as their mean shows. Atoms' moments are Hirshfeld's. A slab's gap and edges are those of the whole thin slab at its k-points, surface states and underside included, so they aren't the material's own. Those points omit Γ, so they can overstate even the slab's gap, and serve only to compare states. Where a molecule has no bound empty level, its LUMO is a state of its box. The dipole is the whole cell's, and is positive where its positive end is on top.", "in_order": [{"state": "the surface before the step", "is": "a minimum", "energy_eV": 0.0, "lengths_Å": {"H145–H146": 3.87, "Si11–H145": 1.49, "Si15–H146": 1.49}, "stiff_vibrations_per_cm": [2164, 2167], "bonded_neighbours_Å": {"Si11": "H145 1.49, Si23 2.36, Si27 2.36, Si12 2.39", "Si15": "H146 1.49, Si27 2.35, Si31 2.36, Si16 2.40", "H145": "Si11 1.49", "H146": "Si15 1.49"}, "loewdin_charges_e": {"Si11": 0.17, "Si15": 0.17, "H145": -0.04, "H146": -0.04, "mean of all atoms": 0.04}, "moments_muB": {"cell": 0.0, "Si16": 0.56, "Si12": -0.56}, "gap_eV": {"r²SCAN+rVV10": 0.58, "HSE06-D3(BJ)": 0.94}, "band_edges_from_the_vacuum_eV": {"r²SCAN+rVV10": {"highest_filled": -5.22, "lowest_empty": -4.64}, "HSE06-D3(BJ)": {"highest_filled": -5.37, "lowest_empty": -4.43}}, "dipole_e_Å": -0.21}, {"state": "the path's start", "is": "a minimum", "energy_eV": 0.0, "lengths_Å": {"H145–H146": 3.88, "Si11–H145": 1.49, "Si15–H146": 1.49}}, {"state": "the saddle", "is": "a saddle", "energy_eV": 2.26, "lengths_Å": {"H145–H146": 0.82, "Si11–H145": 2.2, "Si15–H146": 2.21}, "angles_deg": {"Si11–H145–H146": 131, "Si15–H146–H145": 131}, "imaginary_wavenumber_per_cm": 294, "stiff_vibrations_per_cm": [2944], "bonded_neighbours_Å": {"Si11": "Si27 2.34, Si23 2.36, Si12 2.37", "Si15": "Si27 2.32, Si31 2.36, Si16 2.36", "H145": "H146 0.82", "H146": "H145 0.82"}, "loewdin_charges_e": {"Si11": 0.01, "Si15": 0.07, "H145": 0.02, "H146": 0.01, "mean of all atoms": 0.04}, "moments_muB": {"cell": 0.0, "Si16": 0.52, "Si12": -0.52, "Si11": 0.15, "Si15": -0.15}, "gap_eV": {"r²SCAN+rVV10": 0.51, "HSE06-D3(BJ)": 0.84}, "dipole_e_Å": -0.23}, {"state": "the path's end", "is": "a minimum", "energy_eV": 2.13, "lengths_Å": {"H145–H146": 0.74, "Si11–H145": 3.38, "Si15–H146": 3.46}, "stiff_vibrations_per_cm": [4391], "bonded_neighbours_Å": {"Si11": "Si12 2.32, Si23 2.33, Si27 2.34", "Si15": "Si16 2.32, Si27 2.33, Si31 2.34", "H145": "H146 0.74", "H146": "H145 0.74"}, "loewdin_charges_e": {"Si11": 0.03, "Si15": 0.04, "H145": 0.04, "H146": 0.04, "mean of all atoms": 0.04}, "moments_muB": {"cell": 0.0, "Si16": 0.46, "Si12": -0.46}, "gap_eV": {"r²SCAN+rVV10": 0.51, "HSE06-D3(BJ)": 0.84}, "dipole_e_Å": -0.24}, {"state": "the surface after the step", "is": "a minimum", "bonded_neighbours_Å": {"Si11": "Si27 2.33, Si23 2.33, Si12 2.34", "Si15": "Si16 2.34, Si31 2.39, Si27 2.39"}, "loewdin_charges_e": {"Si11": 0.24, "Si15": -0.12, "mean of all atoms": 0.04}, "gap_eV": {"r²SCAN+rVV10": 0.58, "HSE06-D3(BJ)": 0.96}, "band_edges_from_the_vacuum_eV": {"r²SCAN+rVV10": {"highest_filled": -5.35, "lowest_empty": -4.76}, "HSE06-D3(BJ)": {"highest_filled": -5.51, "lowest_empty": -4.55}}, "dipole_e_Å": -0.33}, {"state": "the leaving gas", "is": "a molecule of H₂", "lengths_Å": {"H145–H146": 0.74}, "stiff_vibrations_per_cm": [4431], "bonded_neighbours_Å": {"H145": "H146 0.74", "H146": "H145 0.74"}, "loewdin_charges_e": {"H145": 0.04, "H146": 0.04, "mean of all atoms": 0.04}, "homo_lumo_gap_eV": {"r²SCAN+rVV10": 10.91, "HSE06-D3(BJ)": 11.49}}]}, "structures": {"about": "Positions in Å of the reacting groups and the atoms that hold them, with the vacuum along +z. The slab is periodic in its plane, so two bonded atoms may be printed a cell apart. The minima and saddles are r²SCAN+rVV10's.", "the path's start": "Si11 8.43 7.69 14.99; Si12 10.82 7.67 14.91; Si15 8.37 11.55 14.99; Si16 10.77 11.53 14.94; Si23 7.78 5.79 13.75; Si27 7.79 9.61 13.78; Si31 7.81 13.51 13.80; H145 7.89 7.66 16.38; H146 7.86 11.53 16.39", "the saddle": "Si11 8.43 7.77 14.99; Si12 10.79 7.67 14.89; Si15 8.41 11.49 14.87; Si16 10.77 11.51 14.91; Si23 7.78 5.83 13.81; Si27 7.77 9.59 13.69; Si31 7.79 13.52 13.84; H145 8.16 9.27 16.58; H146 8.17 10.08 16.56", "the path's end": "Si11 8.47 7.67 14.91; Si12 10.79 7.65 14.85; Si15 8.43 11.57 14.84; Si16 10.75 11.54 14.91; Si23 7.78 5.77 13.75; Si27 7.77 9.60 13.79; Si31 7.80 13.56 13.80; H145 7.89 9.20 17.86; H146 7.88 9.95 17.85"}, "notes_on_the_results": {"doubts": ["In at least one state a bare dimer is flat, with opposed spins, where the clean face's are buckled. ", "The products apart lie below the path's end, so the surface or the molecule has rearranged, and the desorption energy is no plain binding energy."]}, "run_times": ["relaxations with the learned potential PET-MAD and D3(BJ) (146 atoms): 60 s on 8 vCPUs (AMD EPYC).", "r²SCAN+rVV10 relaxation in our DFT code, with the learned potential PET-MAD choosing the steps, 8 runs (144 to 146 atoms): 78 to 394 s each on 16 vCPUs (AMD EPYC).", "r²SCAN+rVV10 single point in our DFT code, with a search for lower electronic states, 11 runs (144 to 146 atoms): 159 to 324 s each on 16 vCPUs (AMD EPYC).", "search for the step's paths with the learned potential PET-MAD and D3(BJ) (146 atoms): 872 s on 16 vCPUs (AMD EPYC).", "r²SCAN+rVV10 search for saddles and their ends in our DFT code, with the learned potential PET-MAD choosing the steps (146 atoms): 908 s on 16 vCPUs (AMD EPYC).", "r²SCAN+rVV10 relaxation of a molecule in our DFT code, with the learned potential PET-MAD choosing the steps (2 atoms): 18 s on 8 vCPUs (AMD EPYC).", "r²SCAN+rVV10 single point of a molecule in our DFT code, with a search for lower electronic states (2 atoms): 18 s on 8 vCPUs (AMD EPYC).", "rev-vdW-DF2 single point of a molecule in our DFT code, with a search for lower electronic states (2 atoms): 9 s on 8 vCPUs (AMD EPYC).", "RPBE single point of a molecule in our DFT code, with a search for lower electronic states (2 atoms): 7 s on 8 vCPUs (AMD EPYC).", "HSE06-D3(BJ) single point of a molecule in our DFT code, with a search for lower electronic states (2 atoms): 10 s on 8 vCPUs (AMD EPYC).", "rev-vdW-DF2 single point in our DFT code, with a search for lower electronic states (146 atoms): 139 s on 16 vCPUs (AMD EPYC).", "RPBE single point in our DFT code, with a search for lower electronic states (146 atoms): 135 s on 16 vCPUs (AMD EPYC).", "HSE06-D3(BJ) single point in our DFT code, with a search for lower electronic states (146 atoms): 23 s on one H200.", "rev-vdW-DF2 single points on 3 structures in our DFT code, with a search for lower electronic states (146 atoms): 361 s on 16 vCPUs (AMD EPYC).", "RPBE single points on 3 structures in our DFT code, with a search for lower electronic states (146 atoms): 354 s on 16 vCPUs (AMD EPYC).", "HSE06-D3(BJ) single points on 3 structures in our DFT code, with a search for lower electronic states (146 atoms): 63 s on one H200.", "r²SCAN+rVV10 force constants by finite differences in our DFT code, 4 runs (144 to 146 atoms): 343 to 2,543 s each on 16 vCPUs (AMD EPYC).", "r²SCAN+rVV10 force constants by finite differences in our DFT code (2 atoms): 22 s on 8 vCPUs (AMD EPYC)."]}